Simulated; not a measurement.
{"formula": "La2HfN2S2", "space_group": "I4/mmm", "property": "effective masses", "method": {"name": "r²SCAN without spin–orbit coupling or phonons, as the bare bands' conductivity masses, averaged over each edge's carriers at 300 K", "program": "The DFT code and BoltzTraP2 26.3.1", "known_error": "In our tests against HSE06 with spin–orbit coupling, r²SCAN's mean masses were 8% off for the electrons of 12 semiconductors and 13% off for the holes of nine, which were mostly too light."}, "notes": ["A carrier's mass is the harmonic mean over directions.", "The distance to the next band is the least at one k-point, among the states within 0.1 eV of the edge.", "Spin–orbit coupling splits a degenerate valence top, and can make the holes' density-of-states mass lighter.", "Coordinates of k are in the reciprocal axes of the conventional cell.", "The remaining notes are on the crystal's structure and ground state.", "The gap in r²SCAN is typically 20 to 30% too narrow, by our tests.", "With spin–orbit coupling a gap in r²SCAN is usually too narrow, so it needn't be nearer the real one than the gap without."], "structure": {"cell": {"a": 4.246, "c": 14.727}, "sites": [["La", "4e", 0, 0, 0.381], ["Hf", "2a", 0, 0, 0], ["N", "4c", 0, 0.5, 0], ["S", "4e", 0, 0, 0.1766]], "relaxed_in": "r²SCAN", "starting_structure": "a calculated one from the Alexandria database"}, "values": {"electron_mass_mₑ": 0.47, "electron_masses_by_direction_mₑ": {"in the ab plane": 0.39, "along c": 0.83}, "electron_density_of_states_mass_mₑ": 0.55, "effective_density_of_conduction_states_at_300_K_per_cm3": 1e+19, "conduction_bottom_at": "zone-boundary point k = (0, 0, 1)", "distance_to_the_next_conduction_band_eV": 0.0, "hole_mass_mₑ": 0.47, "hole_masses_by_direction_mₑ": {"in the ab plane": 0.33, "along c": 3.9}, "hole_density_of_states_mass_mₑ": 1.1, "effective_density_of_valence_states_at_300_K_per_cm3": 2.8e+19, "valence_top_at": "Γ", "distance_to_the_next_valence_band_eV": 0.0}, "ground_state": {"method": "r²SCAN", "program": "dft", "energy_above_hull_meV_per_atom": 12, "magnetic_order": "none"}, "notes_on_the_results": {"notes": ["Two bands meet at the valence top."]}, "run_times": {"this_property": ["r²SCAN single point with band energies, 4 runs (7 atoms, 64 k-points): from 7 s (bands at 48 k-points) to 21 s (bands at 212 k-points) on 4 vCPUs (AMD EPYC), summing to 63 s.", "r²SCAN single point with band energies, 2 runs (7 atoms, 64 k-points, bands at 320 k-points): 12 to 17 s each on 16 vCPUs (AMD EPYC).", "BoltzTraP2, band interpolation and Boltzmann transport (7 atoms, 5 bands, 462 irreducible k-points): 24 s on 4 vCPUs (AMD EPYC).", "Together these used 14 vCPU-minutes."]}}